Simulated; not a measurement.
{"formula": "NaAlTa(PO4)3", "space_group": "R3c", "property": "electric field gradients and quadrupole couplings", "method": {"name": "r²SCAN", "program": "dft", "known_error": "In our tests on 74 crystals, 83 quadrupole couplings of various elements lay typically 10% from the measured ones, and within 25% four times in five, though small ones can be far off."}, "notes": ["The gradients are for atoms at rest. Vzz is the tensor's principal value of largest size. A coupling is the size of eQVzz/h, for the isotope's tabulated quadrupole moment Q (Stone, IAEA, INDC(NDS)-0833, 2021). A site's number counts its element's sites in the structure's order.", "Spin–orbit coupling is left out, which can move the gradients at and beside Ta. In our tests it moved some heavy elements' by next to nothing, and Bi's in Bi₂Se₃ by over half.", "The remaining notes are on the crystal's structure and ground state.", "In a wide-gap oxide of Ti, V, Nb, Ta, Mo or W, the gap in r²SCAN is typically 0 to 15% below the measured edge of absorption, by our tests."], "structure": {"cell": {"a": 8.501, "c": 21.796}, "sites": [["Na", "6a", 0, 0, -0.0003], ["Al", "6a", 0, 0, 0.1395], ["Ta", "6a", 0, 0, 0.3519], ["P", "18b", 0.0147, 0.2933, 0.2423], ["O", "18b", 0.0214, 0.1955, 0.9062], ["O", "18b", 0.0289, 0.1983, 0.1863], ["O", "18b", 0.1556, 0.471, 0.9678], ["O", "18b", 0.1788, 0.4788, 0.2501]], "relaxed_in": "r²SCAN", "starting_structure": "a calculated one from the Materials Project"}, "values": {"sites": {"Na": {"Vzz_1e21_V_per_m2": -1.01, "asymmetry": 0.0, "isotope": "23Na", "quadrupole_coupling_size_MHz": 2.55, "highest_NQR_line_MHz": 1.28}, "Al": {"Vzz_1e21_V_per_m2": -0.062, "asymmetry": 0.0, "Vzz_axis": "along c", "isotope": "27Al", "quadrupole_coupling_size_MHz": 0.219, "highest_NQR_line_MHz": 0.066}, "Ta": {"Vzz_1e21_V_per_m2": 0.68, "asymmetry": 0.0, "isotope": "181Ta", "quadrupole_coupling_size_MHz": 52.2, "highest_NQR_line_MHz": 11.2}, "P": {"Vzz_1e21_V_per_m2": -3.64, "asymmetry": 0.5}, "O1": {"Vzz_1e21_V_per_m2": 9.53, "asymmetry": 0.22, "isotope": "17O", "quadrupole_coupling_size_MHz": 5.9, "highest_NQR_line_MHz": 1.75}, "O2": {"Vzz_1e21_V_per_m2": 10.6, "asymmetry": 0.12, "isotope": "17O", "quadrupole_coupling_size_MHz": 6.54, "highest_NQR_line_MHz": 1.96}, "O3": {"Vzz_1e21_V_per_m2": 9.44, "asymmetry": 0.06, "isotope": "17O", "quadrupole_coupling_size_MHz": 5.84, "highest_NQR_line_MHz": 1.75}, "O4": {"Vzz_1e21_V_per_m2": 10.0, "asymmetry": 0.25, "isotope": "17O", "quadrupole_coupling_size_MHz": 6.22, "highest_NQR_line_MHz": 1.84}}}, "ground_state": {"method": "r²SCAN", "program": "dft", "energy_above_hull_meV_per_atom": 0, "magnetic_order": "none"}, "notes_on_the_results": {"notes": ["By Löwdin's projections, Al's p orbital along the axis of Vzz holds 0.42 electrons, and the two across it 0.41 each on average. These counts move charge from anions to cations, so they compare only between sites with like neighbours, and to about 0.03 electron. In our tests an imbalance of under 0.2 electron followed the gradient poorly."]}, "run_times": {"this_property": ["r²SCAN single point with electric field gradients (36 atoms, 108 k-points): 26 s on 16 vCPUs (Intel Xeon).", "r²SCAN single point (36 atoms, 108 k-points): 20 s on 16 vCPUs (Intel Xeon).", "Together these used 12 vCPU-minutes."]}}